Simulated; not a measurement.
{"formula": "AgCrTe2", "space_group": "R3m", "property": "Raman spectrum", "method": {"name": "harmonic modes at Γ, from force constants by displacements in r²SCAN+rVV10", "program": "The DFT code, with our own scripts for the modes and their symmetries", "known_error": "In our tests on 11 magnets with a gap, ten of them with a U, half of 62 measured Raman lines were met within 1.2%, and nine in ten within 3.8%."}, "notes": ["Only a few kinds of bond are examined in naming a mode's motion, so it may also stretch others.", "The lines' areas aren't calculated.", "Scattering by magnons is left out.", "The values leave out spin–orbit coupling.", "The remaining notes are on the crystal's structure and ground state.", "r²SCAN+rVV10 can choose the wrong magnetic order, or give one to a crystal that really has none."], "caution": "The crystal's structure or ground state is in some doubt; see the notes after the results.", "structure": {"cell": {"a": 4.055, "c": 21.771}, "sites": [["Ag", "3a", 0, 0, 0], ["Cr", "3a", 0, 0, 0.1455], ["Te", "3a", 0, 0, 0.4091], ["Te", "3a", 0, 0, 0.877]], "relaxed_in": "r²SCAN+rVV10", "starting_structure": "a calculated one from the Materials Project"}, "values": {"lines_allowed_by_symmetry": 6, "strongest_line_cm-1": null, "strongest_line_percent_of_area": null, "strongest_line_efficiency_1e-9_per_cm_per_sr": null, "total_efficiency_1e-9_per_cm_per_sr": null, "lines": [{"frequency_cm-1": 55, "symmetry": "E", "kinetic_energy_and_motion": "Ag 66%, Te 27%"}, {"frequency_cm-1": 116, "symmetry": "E", "kinetic_energy_and_motion": "Te 92%; stretches Ag–Te"}, {"frequency_cm-1": 129, "symmetry": "A1", "kinetic_energy_and_motion": "Te 67%, Ag 32%; stretches Ag–Te"}, {"frequency_cm-1": 162, "symmetry": "A1", "kinetic_energy_and_motion": "Te 49%, Ag 41%; stretches Ag–Te"}, {"frequency_cm-1": 218, "symmetry": "E", "kinetic_energy_and_motion": "Cr 81%, Te 19%; stretches Cr–Te"}, {"frequency_cm-1": 238, "symmetry": "A1", "kinetic_energy_and_motion": "Cr 78%, Te 22%; stretches Cr–Te"}], "optical_modes_by_where_symmetry_allows_them": {"Raman and infrared": "3A1 + 3E"}}, "ground_state": {"method": "r²SCAN+rVV10", "program": "dft", "energy_above_hull_meV_per_atom": 39, "magnetic_order": "antiferromagnetic"}, "notes_on_the_results": {"notes": ["No program here can calculate the response to a field of this crystal in r²SCAN+rVV10.", "A separate calculation of its harmonic spectrum, by frozen waves, found no imaginary mode at its own wavevectors.", "The remaining notes are on the crystal's structure and ground state.", "Calculated moments can open a gap as narrow as this crystal's in one that is really a metal, as r²SCAN's do in TaSe₂, though a real gap may also be wider."]}, "run_times": {"this_property": ["r²SCAN+rVV10 finite-difference Γ-point phonons with their ground state, 2 runs (8 atoms, spin-polarised): 88 s (128 k-points) and 2.8 min (432 k-points) on 16 vCPUs (AMD EPYC)."]}}